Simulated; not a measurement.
{"formula": "Au2SeBr3", "space_group": "P-1", "property": "refractive index and optical absorption", "method": {"name": "r²SCAN+rVV10 by independent particles, moved to HSE06's gap, without excitons, local fields, phonons or spin–orbit coupling", "program": "dft", "known_error": "In our tests on 54 crystals with direct gaps over 1.2 eV, it missed the refractive index measured below the gap by 3% on average, while Abbe numbers were about a quarter too high, and absorption near the edge was often only half the measured."}, "notes": ["Local fields would lower the index and the absorption most for light polarised perpendicular to its layers. In our tests on four layered semiconductors, that index less the one within the layers was 0.2 to 0.6 too high, so a large birefringence may be half the real one, and a small one many times too small or of the wrong sign. If p, d or f levels of Au form a band edge, spin–orbit coupling mixes them, which can brighten a weak or forbidden transition, though not one that parity forbids, and can shrink the spread between polarisations.", "Coordinates of k are in the reciprocal axes of the conventional cell."], "caution": "The crystal's structure or ground state is in some doubt; see the notes after the results.", "values": {"refractive_index_at_long_wavelengths": 3.65, "electronic_permittivity": 13.3, "refractive_index_at_589_nm": 2.46, "refractive_index_at_589_nm_by_polarisation": {"at 29° from c": 2.5, "at 52° from a": 2.45, "at 41° from b": 3.06}, "birefringence_at_long_wavelengths": 2.642, "birefringence_at_589_nm": 0.618, "abbe_number": null, "onset_of_direct_absorption_at_1_per_μm_eV": 0.87, "onset_above_band_gap_eV": 0.1, "onset_of_direct_absorption_at_10_per_μm_eV": 0.98, "direct_absorption_at_589_nm_per_μm": 30, "efficiency_of_an_ideal_solar_cell_0.5_μm_thick_by_direct_absorption_percent": 23.3}, "structure": {"cell": {"a": 6.236, "b": 6.872, "c": 8.994, "alpha": 88.01, "beta": 96.29, "gamma": 117.65}, "sites": [["Au", "2i", 0.1013, 0.1598, 0.1252], ["Au", "2i", 0.1197, 0.4923, 0.6969], ["Se", "2i", 0.1483, 0.6639, 0.9425], ["Br", "2i", 0.1176, 0.3376, 0.4407], ["Br", "2i", 0.3685, 0.3272, 0.8074], ["Br", "2i", 0.3622, 0.0041, 0.2413]], "relaxed_in": "r²SCAN+rVV10", "starting_structure": "a calculated one from the Alexandria database"}, "ground_state": {"method": "r²SCAN+rVV10", "program": "dft", "energy_above_hull_meV_per_atom": 30, "magnetic_order": "none"}, "notes_on_the_results": {"notes": ["Every transition is moved up by 0.42 eV, which makes the least direct gap 0.87 eV, as in HSE06. The band gap in HSE06 is 0.77 eV, and without phonons nothing is absorbed between the two.", "The transition across r²SCAN+rVV10's least direct gap, at a point near k = (0.32, 0.28, 0.14), is weak: its Kane energy 2|p|²/m is 0.68 eV, as a mean over polarisations. The first transition at that point whose mean Kane energy is 1 eV or more lies 2.48 eV higher.", "Some polarisation reaches 1 per μm at 0.87 eV, and at 1.17 eV all of them do, a spread of 0.30 eV. The first polarisation lies at 29° from c and the last at 50° from a, 85° apart.", "Up to 8 eV, the mean ε₂, smoothed by 0.1 eV, has 5 peaks, of which the lowest in energy and the most prominent are 22 at 1.2 eV, 6.6 at 3.5 eV, 4.5 at 4.4 eV and 5.4 at 7.0 eV.", "Light of 589 nm lies above the direct gap, so the index there is the real part of a complex one, which we haven't tested and which can change fast with the wavelength. The mean index doesn't rise from 656 nm to 486, where it is 2.35 and 2.16, so it has no Abbe number.", "Sunlight (AM1.5G) offers 56.5 mA/cm² above the band gap of 0.77 eV, of which a film 500 nm thick on a mirror, with no reflection at its front, absorbs 52.1 by direct transitions. With only the radiative loss of a perfect absorber with that gap, a film's efficiency would be 23.3%.", "The onsets share the error of HSE06's gap. In our tests on 27 semiconductors to which it gave under 1 eV, HSE06 missed the measured gap by 0.2 eV on average.", "The remaining notes are on the crystal's structure and ground state.", "In r²SCAN+rVV10, a gap as narrow as this crystal's is often half the real one, or less."]}, "run_times": {"this_property": ["HSE06 single point with band energies (12 atoms, 48 k-points, bands at 9 k-points): 42 s on 32 vCPUs (Intel Xeon).", "r²SCAN+rVV10 single point with independent-particle optics (12 atoms, 100 k-points, 50-point k-mesh for the optics, 136 bands, k·p interpolation between the k-points): 48 s on 16 vCPUs (Intel Xeon).", "r²SCAN+rVV10 single point with independent-particle optics (12 atoms, 100 k-points, 1 k-point for the optics, 16 empty bands): 26 s on 16 vCPUs (Intel Xeon).", "Together these used 42 vCPU-minutes."]}}